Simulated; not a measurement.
{"material": "amorphous Sr₀.₉Al₀.₁O₁.₀₅ on GaN", "family": "amorphous insulators on GaN and silicon carbide", "design": {"channel": "GaN", "host": "Sr", "guest": "Al", "share": 0.1, "nitrogen": 0}, "what": "one periodic stack of amorphous Sr₀.₉Al₀.₁O₁.₀₅ and GaN(0001), with two interfaces", "formula": "Al6Ga120Sr49H18N120O67", "method": "Quenched from the melt with the learned potential PET-MAD, and partly relaxed in r²SCAN with the channel's inner planes held. The barriers use this stack's line-up, HSE06 edges for the channel, and dielectric-dependent PBE0 edges for the vibrating glass. The channel is two mirrored halves, whose backs are capped with hydrogen and face each other across a gap.", "check_against_measurements": {"summary": "Barriers for holes were compared with 18 photoemission values from three groups, mostly of simple oxides on GaN. A change of insulator within one group's values was 0.63 eV off, against 1.03 eV for predicting no change, but among the metal oxides alone it was hardly better than predicting no change. Barriers for electrons failed the same check (1.6 eV off, no better than no change), and oxynitrides, the interface's own dipole and the other properties are unchecked.", "properties": {"barrier for holes": {"bar": "missed, with an error in a change of 0.63 eV, where 0.5 was allowed and predicting no change gives 1.03", "least_change_taken_as_resolved": "0.65 eV"}}, "failed": {"barrier for electrons": "an error in a change of 1.63 eV, against a bar of 0.50 and 1.60 for predicting no change"}}, "known_limit": "Against 12 measured cases on GaN and SiC, ten of this method's conduction edges were within about 0.8 eV, as often high as low. MgO's was about 3 eV too low, and that of an oxide of Al and Ti 1.5 eV too high. So a change in the barrier for electrons between insulators was no better than predicting none.", "caveats": ["By our own rule, a cell is partly crystallised if its cations' strongest Bragg peak is over half a perfect crystal's. Glassy ones have 0.15 to 0.4 of it, and some lie between.", "The hybrid's gaps of these glasses can miss those of real films by about 2 eV either way. Silica's is 9.9 eV against a measured 8.9 (Afanas'ev and Stesmans, 2000), and MgO's barriers on GaN are 2.3 eV for holes and 0.1 for electrons, against a measured 1.2 and 2.8 (Supardan and colleagues, 2019)."], "quench_ps": 13.8, "partly_crystallised": false, "strongest_bragg_peak_of_the_cations": 0.251, "barriers_ev": {"electrons": 1.321, "holes": 0.036}, "r2scan_gap_at_one_k_point_ev": 0.971, "largest_force_left_ev_angstrom": 0.228, "structure_from_learned_potential": {"lattice_angstrom": [[9.567, 5.524, 0.0], [-9.567, 5.524, 0.0], [0.0, 0.0, 52.195]], "sites_fractional": [["Ga", 0.0072, 0.4977, 0.5419], ["Ga", 0.181, 0.838, 0.5404], ["Ga", 0.0, 0.9962, 0.5312], ["Ga", 0.1729, 0.3359, 0.5377], ["Ga", 0.354, 0.6689, 0.5342], ["Ga", 0.3342, 0.1669, 0.5382], ["Ga", 0.502, 0.5179, 0.5342], ["Ga", 0.6525, 0.8149, 0.5344], ["Ga", 0.5095, 0.0075, 0.5363], ["Ga", 0.671, 0.3413, 0.5415], ["Ga", 0.8375, 0.6722, 0.5399], ["Ga", 0.8372, 0.1631, 0.5395], ["N", 0.1776, 0.6678, 0.5281], ["N", 0.3391, 0.004, 0.5251], ["N", 0.1669, 0.1647, 0.5251], ["N", 0.3309, 0.4972, 0.5219], ["N", 0.5053, 0.843, 0.5227], ["N", 0.501, 0.3417, 0.5276], ["N", 0.6768, 0.6661, 0.5226], ["N", 0.8276, 0.9892, 0.5258], ["N", 0.6759, 0.1767, 0.5263], ["N", 0.8421, 0.5053, 0.5279], ["N", 0.0108, 0.8332, 0.5264], ["N", 0.0026, 0.3314, 0.5264], ["Ga", 0.1668, 0.6661, 0.489], ["Ga", 0.3334, 0.9998, 0.488], ["Ga", 0.1687, 0.1685, 0.4872], ["Ga", 0.3325, 0.4991, 0.4858], ["Ga", 0.5002, 0.8351, 0.4861], ["Ga", 0.5011, 0.3342, 0.4887], ["Ga", 0.6687, 0.6664, 0.4862], ["Ga", 0.8313, 0.9996, 0.4873], ["Ga", 0.6685, 0.1692, 0.4886], ["Ga", 0.8345, 0.5001, 0.4896], ["Ga", 0.0012, 0.8307, 0.4878], ["Ga", 0.0002, 0.3339, 0.4888], ["N", 0.0, 0.5, 0.4755], ["N", 0.1667, 0.8333, 0.4755], ["N", 0.0, 0.0, 0.4755], ["N", 0.1667, 0.3333, 0.4755], ["N", 0.3333, 0.6667, 0.4755], ["N", 0.3333, 0.1667, 0.4755], ["N", 0.5, 0.5, 0.4755], ["N", 0.6667, 0.8333, 0.4755], ["N", 0.5, 0.0, 0.4755], ["N", 0.6667, 0.3333, 0.4755], ["N", 0.8333, 0.6667, 0.4755], ["N", 0.8333, 0.1667, 0.4755], ["Ga", 0.0, 0.5, 0.438], ["Ga", 0.1667, 0.8333, 0.438], ["Ga", 0.0, 0.0, 0.438], ["Ga", 0.1667, 0.3333, 0.438], ["Ga", 0.3333, 0.6667, 0.438], ["Ga", 0.3333, 0.1667, 0.438], ["Ga", 0.5, 0.5, 0.438], ["Ga", 0.6667, 0.8333, 0.438], ["Ga", 0.5, 0.0, 0.438], ["Ga", 0.6667, 0.3333, 0.438], ["Ga", 0.8333, 0.6667, 0.438], ["Ga", 0.8333, 0.1667, 0.438], ["N", 0.1667, 0.6667, 0.4258], ["N", 0.3333, 1.0, 0.4258], ["N", 0.1667, 0.1667, 0.4258], ["N", 0.3333, 0.5, 0.4258], ["N", 0.5, 0.8333, 0.4258], ["N", 0.5, 0.3333, 0.4258], ["N", 0.6667, 0.6667, 0.4258], ["N", 0.8333, 1.0, 0.4258], ["N", 0.6667, 0.1667, 0.4258], ["N", 0.8333, 0.5, 0.4258], ["N", 0.0, 0.8333, 0.4258], ["N", 1.0, 0.3333, 0.4258], ["Ga", 0.1667, 0.6667, 0.3883], ["Ga", 0.3333, 1.0, 0.3883], ["Ga", 0.1667, 0.1667, 0.3883], ["Ga", 0.3333, 0.5, 0.3883], ["Ga", 0.5, 0.8333, 0.3883], ["Ga", 0.5, 0.3333, 0.3883], ["Ga", 0.6667, 0.6667, 0.3883], ["Ga", 0.8333, 1.0, 0.3883], ["Ga", 0.6667, 0.1667, 0.3883], ["Ga", 0.8333, 0.5, 0.3883], ["Ga", 0.0, 0.8333, 0.3883], ["Ga", 1.0, 0.3333, 0.3883], ["N", 0.0, 0.5, 0.376], ["N", 0.1667, 0.8333, 0.376], ["N", 0.0, 0.0, 0.376], ["N", 0.1667, 0.3333, 0.376], ["N", 0.3333, 0.6667, 0.376], ["N", 0.3333, 0.1667, 0.376], ["N", 0.5, 0.5, 0.376], ["N", 0.6667, 0.8333, 0.376], ["N", 0.5, 0.0, 0.376], ["N", 0.6667, 0.3333, 0.376], ["N", 0.8333, 0.6667, 0.376], ["N", 0.8333, 0.1667, 0.376], ["Ga", 0.0, 0.5, 0.3385], ["Ga", 0.1667, 0.8333, 0.3385], ["Ga", 0.0, 0.0, 0.3385], ["Ga", 0.1667, 0.3333, 0.3385], ["Ga", 0.3333, 0.6667, 0.3385], ["Ga", 0.3333, 0.1667, 0.3385], ["Ga", 0.5, 0.5, 0.3385], ["Ga", 0.6667, 0.8333, 0.3385], ["Ga", 0.5, 0.0, 0.3385], ["Ga", 0.6667, 0.3333, 0.3385], ["Ga", 0.8333, 0.6667, 0.3385], ["Ga", 0.8333, 0.1667, 0.3385], ["N", 0.1667, 0.6667, 0.3263], ["N", 0.3333, 1.0, 0.3263], ["N", 0.1667, 0.1667, 0.3263], ["N", 0.3333, 0.5, 0.3263], ["N", 0.5, 0.8333, 0.3263], ["N", 0.5, 0.3333, 0.3263], ["N", 0.6667, 0.6667, 0.3263], ["N", 0.8333, 1.0, 0.3263], ["N", 0.6667, 0.1667, 0.3263], ["N", 0.8333, 0.5, 0.3263], ["N", 0.0, 0.8333, 0.3263], ["N", 1.0, 0.3333, 0.3263], ["H", 0.3333, 1.0, 0.3067], ["H", 0.1667, 0.1667, 0.3067], ["H", 0.3333, 0.5, 0.3067], ["H", 0.5, 0.8333, 0.3067], ["H", 0.6667, 0.6667, 0.3067], ["H", 0.6667, 0.1667, 0.3067], ["H", 0.8333, 0.5, 0.3067], ["H", 0.0, 0.8333, 0.3067], ["H", 1.0, 0.3333, 0.3067], ["Ga", 0.0105, 0.4912, 0.0036], ["Ga", 0.1712, 0.8265, 0.0002], ["Ga", 0.9962, 0.005, 0.9984], ["Ga", 0.1673, 0.343, 0.0054], ["Ga", 0.3091, 0.6465, 0.0016], ["Ga", 0.3319, 0.1669, 0.0001], ["Ga", 0.5031, 0.4955, 0.9979], ["Ga", 0.6544, 0.8171, 0.9975], ["Ga", 0.4961, 0.9958, 0.0065], ["Ga", 0.6658, 0.3311, 0.9994], ["Ga", 0.8425, 0.6699, 0.996], ["Ga", 0.8283, 0.1612, 0.9985], ["N", 0.1609, 0.664, 0.0158], ["N", 0.3309, 0.9996, 0.0128], ["N", 0.166, 0.1707, 0.012], ["N", 0.3423, 0.5013, 0.0132], ["N", 0.4865, 0.8214, 0.0108], ["N", 0.4998, 0.3307, 0.0127], ["N", 0.6706, 0.6603, 0.0107], ["N", 0.8212, 0.9902, 0.0108], ["N", 0.6642, 0.1631, 0.0123], ["N", 0.8397, 0.4977, 0.01], ["N", 0.0061, 0.839, 0.0104], ["N", 0.991, 0.3189, 0.0149], ["Ga", 0.1664, 0.6673, 0.0518], ["Ga", 0.3313, 0.0, 0.0506], ["Ga", 0.1661, 0.1656, 0.0499], ["Ga", 0.3365, 0.5009, 0.0507], ["Ga", 0.4994, 0.8304, 0.05], ["Ga", 0.5, 0.3335, 0.0496], ["Ga", 0.6678, 0.6655, 0.0485], ["Ga", 0.8318, 0.9986, 0.0487], ["Ga", 0.6686, 0.1685, 0.0503], ["Ga", 0.8339, 0.501, 0.0489], ["Ga", 0.0, 0.8338, 0.0485], ["Ga", 0.9979, 0.3311, 0.0516], ["N", 0.0, 0.5, 0.062], ["N", 0.1667, 0.8333, 0.062], ["N", 0.0, 0.0, 0.062], ["N", 0.1667, 0.3333, 0.062], ["N", 0.3333, 0.6667, 0.062], ["N", 0.3333, 0.1667, 0.062], ["N", 0.5, 0.5, 0.062], ["N", 0.6667, 0.8333, 0.062], ["N", 0.5, 0.0, 0.062], ["N", 0.6667, 0.3333, 0.062], ["N", 0.8333, 0.6667, 0.062], ["N", 0.8333, 0.1667, 0.062], ["Ga", 0.0, 0.5, 0.0995], ["Ga", 0.1667, 0.8333, 0.0995], ["Ga", 0.0, 0.0, 0.0995], ["Ga", 0.1667, 0.3333, 0.0995], ["Ga", 0.3333, 0.6667, 0.0995], ["Ga", 0.3333, 0.1667, 0.0995], ["Ga", 0.5, 0.5, 0.0995], ["Ga", 0.6667, 0.8333, 0.0995], ["Ga", 0.5, 0.0, 0.0995], ["Ga", 0.6667, 0.3333, 0.0995], ["Ga", 0.8333, 0.6667, 0.0995], ["Ga", 0.8333, 0.1667, 0.0995], ["N", 0.1667, 0.6667, 0.1118], ["N", 0.3333, 1.0, 0.1118], ["N", 0.1667, 0.1667, 0.1118], ["N", 0.3333, 0.5, 0.1118], ["N", 0.5, 0.8333, 0.1118], ["N", 0.5, 0.3333, 0.1118], ["N", 0.6667, 0.6667, 0.1118], ["N", 0.8333, 1.0, 0.1118], ["N", 0.6667, 0.1667, 0.1118], ["N", 0.8333, 0.5, 0.1118], ["N", 0.0, 0.8333, 0.1118], ["N", 1.0, 0.3333, 0.1118], ["Ga", 0.1667, 0.6667, 0.1493], ["Ga", 0.3333, 1.0, 0.1493], ["Ga", 0.1667, 0.1667, 0.1493], ["Ga", 0.3333, 0.5, 0.1493], ["Ga", 0.5, 0.8333, 0.1493], ["Ga", 0.5, 0.3333, 0.1493], ["Ga", 0.6667, 0.6667, 0.1493], ["Ga", 0.8333, 1.0, 0.1493], ["Ga", 0.6667, 0.1667, 0.1493], ["Ga", 0.8333, 0.5, 0.1493], ["Ga", 0.0, 0.8333, 0.1493], ["Ga", 1.0, 0.3333, 0.1493], ["N", 0.0, 0.5, 0.1615], ["N", 0.1667, 0.8333, 0.1615], ["N", 0.0, 0.0, 0.1615], ["N", 0.1667, 0.3333, 0.1615], ["N", 0.3333, 0.6667, 0.1615], ["N", 0.3333, 0.1667, 0.1615], ["N", 0.5, 0.5, 0.1615], ["N", 0.6667, 0.8333, 0.1615], ["N", 0.5, 0.0, 0.1615], ["N", 0.6667, 0.3333, 0.1615], ["N", 0.8333, 0.6667, 0.1615], ["N", 0.8333, 0.1667, 0.1615], ["Ga", 0.0, 0.5, 0.199], ["Ga", 0.1667, 0.8333, 0.199], ["Ga", 0.0, 0.0, 0.199], ["Ga", 0.1667, 0.3333, 0.199], ["Ga", 0.3333, 0.6667, 0.199], ["Ga", 0.3333, 0.1667, 0.199], ["Ga", 0.5, 0.5, 0.199], ["Ga", 0.6667, 0.8333, 0.199], ["Ga", 0.5, 0.0, 0.199], ["Ga", 0.6667, 0.3333, 0.199], ["Ga", 0.8333, 0.6667, 0.199], ["Ga", 0.8333, 0.1667, 0.199], ["N", 0.1667, 0.6667, 0.2113], ["N", 0.3333, 1.0, 0.2113], ["N", 0.1667, 0.1667, 0.2113], ["N", 0.3333, 0.5, 0.2113], ["N", 0.5, 0.8333, 0.2113], ["N", 0.5, 0.3333, 0.2113], ["N", 0.6667, 0.6667, 0.2113], ["N", 0.8333, 1.0, 0.2113], ["N", 0.6667, 0.1667, 0.2113], ["N", 0.8333, 0.5, 0.2113], ["N", 0.0, 0.8333, 0.2113], ["N", 1.0, 0.3333, 0.2113], ["H", 0.3333, 1.0, 0.2308], ["H", 0.1667, 0.1667, 0.2308], ["H", 0.3333, 0.5, 0.2308], ["H", 0.5, 0.8333, 0.2308], ["H", 0.6667, 0.6667, 0.2308], ["H", 0.6667, 0.1667, 0.2308], ["H", 0.8333, 0.5, 0.2308], ["H", 0.0, 0.8333, 0.2308], ["H", 1.0, 0.3333, 0.2308], ["Sr", 0.5674, 0.6937, 0.8071], ["O", 0.6829, 0.181, 0.8733], ["O", 0.609, 0.0781, 0.6725], ["Sr", 0.7291, 0.69, 0.7451], ["Al", 0.1187, 0.4742, 0.9001], ["Sr", 0.6376, 0.4014, 0.792], ["O", 0.1357, 0.2537, 0.7877], ["O", 0.359, 0.2065, 0.8642], ["Sr", 0.056, 0.9168, 0.6929], ["O", 0.8219, 0.7114, 0.573], ["O", 0.9676, 0.8409, 0.7342], ["O", 0.1795, 0.3545, 0.9043], ["Sr", 0.0882, 0.0557, 0.7571], ["Sr", 0.6043, 0.051, 0.8261], ["O", 0.4724, 0.172, 0.8093], ["O", 0.3254, 0.5151, 0.8206], ["O", 0.5001, 0.7416, 0.6202], ["Sr", 0.2672, 0.9764, 0.8331], ["Sr", 0.3965, 0.3993, 0.8911], ["O", 0.6402, 0.3245, 0.965], ["O", 0.7927, 0.8338, 0.7835], ["Sr", 0.918, 0.2224, 0.8765], ["O", 0.2019, 0.6403, 0.9137], ["O", 0.3829, 0.8835, 0.8606], ["Sr", 0.016, 0.6532, 0.7298], ["O", 0.1133, 0.0767, 0.6506], ["O", 0.0936, 0.4803, 0.739], ["Al", 0.483, 0.3082, 0.9524], ["Al", 0.449, 0.5796, 0.6356], ["Sr", 0.6614, 0.9533, 0.7647], ["O", 0.5039, 0.6699, 0.559], ["Sr", 0.623, 0.9177, 0.883], ["O", 0.1514, 0.9404, 0.7926], ["Sr", 0.0142, 0.5868, 0.9444], ["O", 0.8747, 0.6854, 0.9614], ["O", 0.3331, 0.1611, 0.9648], ["Sr", 0.3659, 0.6476, 0.707], ["Sr", 0.4314, 0.3787, 0.5914], ["Sr", 0.2678, 0.6597, 0.5952], ["O", 0.8108, 0.3668, 0.6338], ["Sr", 0.1309, 0.9145, 0.6184], ["O", 0.214, 0.7976, 0.9673], ["Sr", 0.3996, 0.7731, 0.941], ["Sr", 0.0488, 0.2958, 0.6], ["Al", 0.0831, 0.35, 0.717], ["O", 0.6929, 0.8823, 0.8404], ["O", 0.0674, 0.1977, 0.8451], ["O", 0.8418, 0.1972, 0.9644], ["O", 0.0036, 0.0456, 0.9642], ["Sr", 0.7687, 0.7335, 0.8631], ["O", 0.1787, 0.7338, 0.6297], ["O", 0.6104, 0.1144, 0.7424], ["Sr", 0.0644, 0.3711, 0.8198], ["Sr", 0.9341, 0.7354, 0.7992], ["Sr", 0.8529, 0.2272, 0.6619], ["O", 0.0168, 0.8513, 0.8486], ["O", 0.0229, 0.4955, 0.5771], ["Sr", 0.092, 0.0567, 0.8784], ["O", 0.694, 0.5496, 0.8297], ["O", 0.5392, 0.6584, 0.892], ["O", 0.4805, 0.4599, 0.9631], ["Sr", 0.8518, 0.3004, 0.7578], ["Sr", 0.7268, 0.8405, 0.597], ["Sr", 0.4239, 0.871, 0.6488], ["O", 0.1546, 0.4954, 0.9777], ["Sr", 0.0643, 0.5965, 0.6654], ["Sr", 0.6677, 0.3841, 0.8645], ["Sr", 0.7815, 0.9798, 0.9419], ["Sr", 0.6947, 0.1705, 0.5992], ["O", 0.9393, 0.187, 0.7265], ["O", 0.5641, 0.9902, 0.9242], ["O", 0.2175, 0.8578, 0.5758], ["O", 0.8227, 0.1872, 0.801], ["O", 0.5616, 0.5046, 0.6305], ["O", 0.8152, 0.5865, 0.8948], ["Sr", 0.1329, 0.9441, 0.9468], ["Sr", 0.7279, 0.6759, 0.6644], ["O", 0.8465, 0.1305, 0.5733], ["Sr", 0.7122, 0.2424, 0.9284], ["O", 0.5146, 0.3157, 0.9194], ["O", 0.2567, 0.378, 0.7204], ["O", 0.5097, 0.9976, 0.5714], ["O", 0.4826, 0.8675, 0.7938], ["Sr", 0.4357, 0.3267, 0.7277], ["O", 0.2692, 0.795, 0.6926], ["O", 0.8675, 0.0091, 0.899], ["O", 0.5897, 0.7879, 0.7286], ["O", 0.2813, 0.4486, 0.6247], ["O", 0.8741, 0.0924, 0.6281], ["O", 0.9141, 0.6609, 0.687], ["O", 0.0924, 0.4943, 0.8672], ["O", 0.2987, 0.0929, 0.7375], ["Sr", 0.9153, 0.0289, 0.8141], ["O", 0.174, 0.9307, 0.9046], ["O", 0.6629, 0.35, 0.5766], ["O", 0.0743, 0.3912, 0.6844], ["O", 0.2298, 0.3595, 0.5704], ["O", 0.4185, 0.0558, 0.6173], ["Al", 0.3751, 0.0184, 0.5844], ["Sr", 0.3478, 0.6551, 0.8576], ["Sr", 0.4388, 0.0505, 0.7061], ["Sr", 0.6784, 0.6122, 0.9305], ["Sr", 0.2603, 0.3233, 0.6684], ["Sr", 0.3086, 0.2831, 0.8205], ["O", 0.4539, 0.6058, 0.6692], ["Sr", 0.4178, 0.0602, 0.8932], ["Sr", 0.8536, 0.5447, 0.5998], ["O", 0.4347, 0.2575, 0.6848], ["Sr", 0.0805, 0.285, 0.9464], ["Sr", 0.28, 0.468, 0.7674], ["O", 0.8829, 0.8321, 0.6289], ["O", 0.6092, 0.7814, 0.9637], ["O", 0.848, 0.5335, 0.7661], ["Al", 0.9301, 0.9919, 0.6454], ["Sr", 0.5578, 0.2667, 0.6483], ["O", 0.9601, 0.3785, 0.9179], ["Sr", 0.0675, 0.716, 0.8803], ["Sr", 0.3831, 0.0118, 0.7726], ["O", 0.3347, 0.1448, 0.5733], ["O", 0.5102, 0.4875, 0.7686], ["Sr", 0.7295, 0.9979, 0.7052], ["O", 0.851, 0.9345, 0.6759]]}, "structure_after_r2scan": {"lattice_angstrom": [[9.567, 5.524, 0.0], [-9.567, 5.524, 0.0], [0.0, 0.0, 52.195]], "sites_fractional": [["Ga", 0.0055, 0.4967, 0.5417], ["Ga", 0.1791, 0.8382, 0.5401], ["Ga", 0.9994, 0.9966, 0.532], ["Ga", 0.173, 0.3369, 0.538], ["Ga", 0.3539, 0.6683, 0.5346], ["Ga", 0.334, 0.1671, 0.5379], ["Ga", 0.5031, 0.5177, 0.5348], ["Ga", 0.6545, 0.8165, 0.5351], ["Ga", 0.5079, 0.0062, 0.5367], ["Ga", 0.6701, 0.3382, 0.5417], ["Ga", 0.8368, 0.6686, 0.5396], ["Ga", 0.8382, 0.1663, 0.5395], ["N", 0.1775, 0.6681, 0.5281], ["N", 0.3385, 0.0036, 0.5249], ["N", 0.1664, 0.1652, 0.5252], ["N", 0.3325, 0.4979, 0.5221], ["N", 0.5054, 0.8422, 0.523], ["N", 0.5014, 0.3415, 0.5274], ["N", 0.677, 0.6668, 0.5227], ["N", 0.828, 0.9909, 0.5259], ["N", 0.6742, 0.1743, 0.5261], ["N", 0.8408, 0.5025, 0.5274], ["N", 0.0093, 0.8331, 0.5263], ["N", 0.0041, 0.333, 0.526], ["Ga", 0.167, 0.666, 0.4893], ["Ga", 0.3336, 0.9999, 0.4881], ["Ga", 0.1684, 0.1684, 0.4876], ["Ga", 0.3326, 0.4991, 0.4861], ["Ga", 0.5003, 0.8352, 0.4865], ["Ga", 0.5014, 0.3346, 0.489], ["Ga", 0.6686, 0.6665, 0.4865], ["Ga", 0.8312, 0.9996, 0.4877], ["Ga", 0.6683, 0.1689, 0.4888], ["Ga", 0.8342, 0.4996, 0.4897], ["Ga", 0.001, 0.8309, 0.4881], ["Ga", 0.0005, 0.3342, 0.4889], ["N", 0.0, 0.5, 0.4755], ["N", 0.1667, 0.8333, 0.4755], ["N", 0.0, 0.0, 0.4755], ["N", 0.1667, 0.3333, 0.4755], ["N", 0.3333, 0.6667, 0.4755], ["N", 0.3333, 0.1667, 0.4755], ["N", 0.5, 0.5, 0.4755], ["N", 0.6667, 0.8333, 0.4755], ["N", 0.5, 0.0, 0.4755], ["N", 0.6667, 0.3333, 0.4755], ["N", 0.8333, 0.6667, 0.4755], ["N", 0.8333, 0.1667, 0.4755], ["Ga", 0.0, 0.5, 0.438], ["Ga", 0.1667, 0.8333, 0.438], ["Ga", 0.0, 0.0, 0.438], ["Ga", 0.1667, 0.3333, 0.438], ["Ga", 0.3333, 0.6667, 0.438], ["Ga", 0.3333, 0.1667, 0.438], ["Ga", 0.5, 0.5, 0.438], ["Ga", 0.6667, 0.8333, 0.438], ["Ga", 0.5, 0.0, 0.438], ["Ga", 0.6667, 0.3333, 0.438], ["Ga", 0.8333, 0.6667, 0.438], ["Ga", 0.8333, 0.1667, 0.438], ["N", 0.1667, 0.6667, 0.4258], ["N", 0.3333, 1.0, 0.4258], ["N", 0.1667, 0.1667, 0.4258], ["N", 0.3333, 0.5, 0.4258], ["N", 0.5, 0.8333, 0.4258], ["N", 0.5, 0.3333, 0.4258], ["N", 0.6667, 0.6667, 0.4258], ["N", 0.8333, 1.0, 0.4258], ["N", 0.6667, 0.1667, 0.4258], ["N", 0.8333, 0.5, 0.4258], ["N", 0.0, 0.8333, 0.4258], ["N", 1.0, 0.3333, 0.4258], ["Ga", 0.1667, 0.6667, 0.3883], ["Ga", 0.3333, 1.0, 0.3883], ["Ga", 0.1667, 0.1667, 0.3883], ["Ga", 0.3333, 0.5, 0.3883], ["Ga", 0.5, 0.8333, 0.3883], ["Ga", 0.5, 0.3333, 0.3883], ["Ga", 0.6667, 0.6667, 0.3883], ["Ga", 0.8333, 1.0, 0.3883], ["Ga", 0.6667, 0.1667, 0.3883], ["Ga", 0.8333, 0.5, 0.3883], ["Ga", 0.0, 0.8333, 0.3883], ["Ga", 1.0, 0.3333, 0.3883], ["N", 0.0, 0.5, 0.376], ["N", 0.1667, 0.8333, 0.376], ["N", 0.0, 0.0, 0.376], ["N", 0.1667, 0.3333, 0.376], ["N", 0.3333, 0.6667, 0.376], ["N", 0.3333, 0.1667, 0.376], ["N", 0.5, 0.5, 0.376], ["N", 0.6667, 0.8333, 0.376], ["N", 0.5, 0.0, 0.376], ["N", 0.6667, 0.3333, 0.376], ["N", 0.8333, 0.6667, 0.376], ["N", 0.8333, 0.1667, 0.376], ["Ga", 0.0, 0.5, 0.3385], ["Ga", 0.1667, 0.8333, 0.3385], ["Ga", 0.0, 0.0, 0.3385], ["Ga", 0.1667, 0.3333, 0.3385], ["Ga", 0.3333, 0.6667, 0.3385], ["Ga", 0.3333, 0.1667, 0.3385], ["Ga", 0.5, 0.5, 0.3385], ["Ga", 0.6667, 0.8333, 0.3385], ["Ga", 0.5, 0.0, 0.3385], ["Ga", 0.6667, 0.3333, 0.3385], ["Ga", 0.8333, 0.6667, 0.3385], ["Ga", 0.8333, 0.1667, 0.3385], ["N", 0.1667, 0.6667, 0.3263], ["N", 0.3333, 1.0, 0.3263], ["N", 0.1667, 0.1667, 0.3263], ["N", 0.3333, 0.5, 0.3263], ["N", 0.5, 0.8333, 0.3263], ["N", 0.5, 0.3333, 0.3263], ["N", 0.6667, 0.6667, 0.3263], ["N", 0.8333, 1.0, 0.3263], ["N", 0.6667, 0.1667, 0.3263], ["N", 0.8333, 0.5, 0.3263], ["N", 0.0, 0.8333, 0.3263], ["N", 1.0, 0.3333, 0.3263], ["H", 0.3333, 1.0, 0.3067], ["H", 0.1667, 0.1667, 0.3067], ["H", 0.3333, 0.5, 0.3067], ["H", 0.5, 0.8333, 0.3067], ["H", 0.6667, 0.6667, 0.3067], ["H", 0.6667, 0.1667, 0.3067], ["H", 0.8333, 0.5, 0.3067], ["H", 0.0, 0.8333, 0.3067], ["H", 1.0, 0.3333, 0.3067], ["Ga", 0.0111, 0.4949, 0.002], ["Ga", 0.1631, 0.8245, 0.9993], ["Ga", 0.993, 0.0101, 0.998], ["Ga", 0.166, 0.3461, 0.0032], ["Ga", 0.3127, 0.6483, 0.0022], ["Ga", 0.3304, 0.1677, 0.0001], ["Ga", 0.4974, 0.4958, 0.9988], ["Ga", 0.6477, 0.8162, 0.9978], ["Ga", 0.4933, 0.9979, 0.0059], ["Ga", 0.6645, 0.3361, 0.9987], ["Ga", 0.8358, 0.6758, 0.9965], ["Ga", 0.8236, 0.1627, 0.9985], ["N", 0.1614, 0.6651, 0.0151], ["N", 0.3261, 0.9977, 0.0123], ["N", 0.1652, 0.1736, 0.0117], ["N", 0.339, 0.501, 0.0141], ["N", 0.4849, 0.8249, 0.0117], ["N", 0.4983, 0.3317, 0.0128], ["N", 0.6644, 0.6611, 0.0115], ["N", 0.8168, 0.9912, 0.0108], ["N", 0.6604, 0.1668, 0.0121], ["N", 0.8398, 0.5028, 0.0094], ["N", 0.0024, 0.8426, 0.0106], ["N", 0.9889, 0.3214, 0.0141], ["Ga", 0.1661, 0.6673, 0.0513], ["Ga", 0.3306, 0.9997, 0.0501], ["Ga", 0.166, 0.1668, 0.0494], ["Ga", 0.3354, 0.5001, 0.0509], ["Ga", 0.499, 0.8311, 0.05], ["Ga", 0.4999, 0.3336, 0.0495], ["Ga", 0.6668, 0.6656, 0.0488], ["Ga", 0.8311, 0.9985, 0.0485], ["Ga", 0.6679, 0.1688, 0.0499], ["Ga", 0.8344, 0.5015, 0.0484], ["Ga", 0.9998, 0.8347, 0.0484], ["Ga", 0.9981, 0.3315, 0.0508], ["N", 0.0, 0.5, 0.062], ["N", 0.1667, 0.8333, 0.062], ["N", 0.0, 0.0, 0.062], ["N", 0.1667, 0.3333, 0.062], ["N", 0.3333, 0.6667, 0.062], ["N", 0.3333, 0.1667, 0.062], ["N", 0.5, 0.5, 0.062], ["N", 0.6667, 0.8333, 0.062], ["N", 0.5, 0.0, 0.062], ["N", 0.6667, 0.3333, 0.062], ["N", 0.8333, 0.6667, 0.062], ["N", 0.8333, 0.1667, 0.062], ["Ga", 0.0, 0.5, 0.0995], ["Ga", 0.1667, 0.8333, 0.0995], ["Ga", 0.0, 0.0, 0.0995], ["Ga", 0.1667, 0.3333, 0.0995], ["Ga", 0.3333, 0.6667, 0.0995], ["Ga", 0.3333, 0.1667, 0.0995], ["Ga", 0.5, 0.5, 0.0995], ["Ga", 0.6667, 0.8333, 0.0995], ["Ga", 0.5, 0.0, 0.0995], ["Ga", 0.6667, 0.3333, 0.0995], ["Ga", 0.8333, 0.6667, 0.0995], ["Ga", 0.8333, 0.1667, 0.0995], ["N", 0.1667, 0.6667, 0.1118], ["N", 0.3333, 1.0, 0.1118], ["N", 0.1667, 0.1667, 0.1118], ["N", 0.3333, 0.5, 0.1118], ["N", 0.5, 0.8333, 0.1118], ["N", 0.5, 0.3333, 0.1118], ["N", 0.6667, 0.6667, 0.1118], ["N", 0.8333, 1.0, 0.1118], ["N", 0.6667, 0.1667, 0.1118], ["N", 0.8333, 0.5, 0.1118], ["N", 0.0, 0.8333, 0.1118], ["N", 1.0, 0.3333, 0.1118], ["Ga", 0.1667, 0.6667, 0.1493], ["Ga", 0.3333, 1.0, 0.1493], ["Ga", 0.1667, 0.1667, 0.1493], ["Ga", 0.3333, 0.5, 0.1493], ["Ga", 0.5, 0.8333, 0.1493], ["Ga", 0.5, 0.3333, 0.1493], ["Ga", 0.6667, 0.6667, 0.1493], ["Ga", 0.8333, 1.0, 0.1493], ["Ga", 0.6667, 0.1667, 0.1493], ["Ga", 0.8333, 0.5, 0.1493], ["Ga", 0.0, 0.8333, 0.1493], ["Ga", 1.0, 0.3333, 0.1493], ["N", 0.0, 0.5, 0.1615], ["N", 0.1667, 0.8333, 0.1615], ["N", 0.0, 0.0, 0.1615], ["N", 0.1667, 0.3333, 0.1615], ["N", 0.3333, 0.6667, 0.1615], ["N", 0.3333, 0.1667, 0.1615], ["N", 0.5, 0.5, 0.1615], ["N", 0.6667, 0.8333, 0.1615], ["N", 0.5, 0.0, 0.1615], ["N", 0.6667, 0.3333, 0.1615], ["N", 0.8333, 0.6667, 0.1615], ["N", 0.8333, 0.1667, 0.1615], ["Ga", 0.0, 0.5, 0.199], ["Ga", 0.1667, 0.8333, 0.199], ["Ga", 0.0, 0.0, 0.199], ["Ga", 0.1667, 0.3333, 0.199], ["Ga", 0.3333, 0.6667, 0.199], ["Ga", 0.3333, 0.1667, 0.199], ["Ga", 0.5, 0.5, 0.199], ["Ga", 0.6667, 0.8333, 0.199], ["Ga", 0.5, 0.0, 0.199], ["Ga", 0.6667, 0.3333, 0.199], ["Ga", 0.8333, 0.6667, 0.199], ["Ga", 0.8333, 0.1667, 0.199], ["N", 0.1667, 0.6667, 0.2113], ["N", 0.3333, 1.0, 0.2113], ["N", 0.1667, 0.1667, 0.2113], ["N", 0.3333, 0.5, 0.2113], ["N", 0.5, 0.8333, 0.2113], ["N", 0.5, 0.3333, 0.2113], ["N", 0.6667, 0.6667, 0.2113], ["N", 0.8333, 1.0, 0.2113], ["N", 0.6667, 0.1667, 0.2113], ["N", 0.8333, 0.5, 0.2113], ["N", 0.0, 0.8333, 0.2113], ["N", 1.0, 0.3333, 0.2113], ["H", 0.3333, 1.0, 0.2308], ["H", 0.1667, 0.1667, 0.2308], ["H", 0.3333, 0.5, 0.2308], ["H", 0.5, 0.8333, 0.2308], ["H", 0.6667, 0.6667, 0.2308], ["H", 0.6667, 0.1667, 0.2308], ["H", 0.8333, 0.5, 0.2308], ["H", 0.0, 0.8333, 0.2308], ["H", 1.0, 0.3333, 0.2308], ["Sr", 0.5168, 0.7077, 0.8074], ["O", 0.6422, 0.1777, 0.8758], ["O", 0.5913, 0.0734, 0.6728], ["Sr", 0.6765, 0.6792, 0.7489], ["Al", 0.0676, 0.4745, 0.8982], ["Sr", 0.5972, 0.3933, 0.7964], ["O", 0.09, 0.2381, 0.7892], ["O", 0.3026, 0.2025, 0.8637], ["Sr", 0.0401, 0.9276, 0.6955], ["O", 0.8183, 0.6961, 0.5729], ["O", 0.9008, 0.839, 0.7334], ["O", 0.1426, 0.366, 0.9012], ["Sr", 0.0427, 0.0317, 0.7593], ["Sr", 0.5615, 0.0572, 0.8266], ["O", 0.4149, 0.1605, 0.8081], ["O", 0.2809, 0.5203, 0.8226], ["O", 0.4615, 0.7231, 0.6214], ["Sr", 0.219, 0.9726, 0.8302], ["Sr", 0.3674, 0.4015, 0.8904], ["O", 0.64, 0.3443, 0.9642], ["O", 0.7494, 0.8319, 0.7864], ["Sr", 0.8748, 0.213, 0.8765], ["O", 0.1617, 0.6425, 0.9106], ["O", 0.3291, 0.8803, 0.8606], ["Sr", 0.9826, 0.6689, 0.7352], ["O", 0.1002, 0.0665, 0.6522], ["O", 0.0581, 0.481, 0.7391], ["Al", 0.4758, 0.3169, 0.9524], ["Al", 0.4382, 0.5702, 0.637], ["Sr", 0.6348, 0.9701, 0.7643], ["O", 0.507, 0.6696, 0.5594], ["Sr", 0.5767, 0.9155, 0.8845], ["O", 0.1033, 0.8983, 0.7899], ["Sr", 0.9514, 0.5954, 0.9384], ["O", 0.8476, 0.7059, 0.9623], ["O", 0.3379, 0.1614, 0.9649], ["Sr", 0.3449, 0.6331, 0.7066], ["Sr", 0.4194, 0.3682, 0.5937], ["Sr", 0.2527, 0.6664, 0.5947], ["O", 0.7837, 0.3509, 0.6344], ["Sr", 0.1153, 0.9077, 0.619], ["O", 0.1791, 0.787, 0.9658], ["Sr", 0.3584, 0.7528, 0.94], ["Sr", 0.0496, 0.2972, 0.6014], ["Al", 0.051, 0.3493, 0.7177], ["O", 0.6466, 0.8825, 0.8421], ["O", 0.0223, 0.2034, 0.8451], ["O", 0.8197, 0.1913, 0.9643], ["O", 0.9998, 0.0635, 0.9645], ["Sr", 0.7351, 0.7456, 0.8653], ["O", 0.1528, 0.7206, 0.6292], ["O", 0.5631, 0.1285, 0.7455], ["Sr", 0.0175, 0.3749, 0.8193], ["Sr", 0.8805, 0.7214, 0.8035], ["Sr", 0.8422, 0.2287, 0.6647], ["O", 0.9762, 0.8649, 0.8484], ["O", 0.0195, 0.4954, 0.5767], ["Sr", 0.0575, 0.067, 0.8782], ["O", 0.6862, 0.5462, 0.836], ["O", 0.5046, 0.6598, 0.8944], ["O", 0.463, 0.4599, 0.9642], ["Sr", 0.807, 0.3098, 0.7563], ["Sr", 0.6844, 0.7689, 0.5995], ["Sr", 0.406, 0.8663, 0.6488], ["O", 0.1599, 0.4913, 0.9774], ["Sr", 0.0616, 0.6056, 0.6688], ["Sr", 0.718, 0.4263, 0.8715], ["Sr", 0.7612, 0.9722, 0.9428], ["Sr", 0.6923, 0.1564, 0.6009], ["O", 0.8906, 0.1931, 0.7238], ["O", 0.533, 0.974, 0.927], ["O", 0.2115, 0.8577, 0.5754], ["O", 0.779, 0.1955, 0.8016], ["O", 0.5797, 0.545, 0.6255], ["O", 0.8196, 0.6215, 0.9013], ["Sr", 0.1268, 0.9577, 0.9471], ["Sr", 0.727, 0.6748, 0.6655], ["O", 0.8549, 0.1461, 0.573], ["Sr", 0.6751, 0.2197, 0.9297], ["O", 0.4976, 0.3257, 0.9191], ["O", 0.216, 0.3577, 0.7239], ["O", 0.5018, 0.995, 0.5717], ["O", 0.4551, 0.8793, 0.7939], ["Sr", 0.3911, 0.293, 0.7309], ["O", 0.2766, 0.7918, 0.6895], ["O", 0.8241, 0.0043, 0.8992], ["O", 0.5493, 0.7888, 0.7315], ["O", 0.2827, 0.4174, 0.6272], ["O", 0.8763, 0.108, 0.63], ["O", 0.9155, 0.6713, 0.6896], ["O", 0.0222, 0.4903, 0.866], ["O", 0.2337, 0.0473, 0.7337], ["Sr", 0.8699, 0.0329, 0.8149], ["O", 0.1519, 0.9541, 0.9045], ["O", 0.6601, 0.3389, 0.5764], ["O", 0.0685, 0.3969, 0.6849], ["O", 0.2307, 0.3649, 0.5707], ["O", 0.4025, 0.0497, 0.6177], ["Al", 0.3681, 0.0178, 0.5847], ["Sr", 0.298, 0.6508, 0.8598], ["Sr", 0.4165, 0.0364, 0.7064], ["Sr", 0.6439, 0.6243, 0.9325], ["Sr", 0.2398, 0.3086, 0.6705], ["Sr", 0.2675, 0.2909, 0.8216], ["O", 0.4524, 0.5883, 0.6706], ["Sr", 0.3894, 0.0827, 0.8899], ["Sr", 0.8448, 0.5313, 0.6013], ["O", 0.4168, 0.2486, 0.6875], ["Sr", 0.0508, 0.2952, 0.9445], ["Sr", 0.2358, 0.4527, 0.7677], ["O", 0.8728, 0.833, 0.6289], ["O", 0.5858, 0.7742, 0.9648], ["O", 0.8021, 0.5328, 0.7682], ["Al", 0.9191, 0.9922, 0.6453], ["Sr", 0.541, 0.2458, 0.651], ["O", 0.9144, 0.3774, 0.9169], ["Sr", 0.0591, 0.7495, 0.8795], ["Sr", 0.3414, 0.9968, 0.7717], ["O", 0.3292, 0.1432, 0.5727], ["O", 0.4645, 0.4748, 0.773], ["Sr", 0.7073, 0.9766, 0.7043], ["O", 0.8332, 0.9301, 0.6751]]}, "definitions": "The barrier for holes is the channel's valence edge less the insulator's, and that for electrons is the insulator's conduction edge less the channel's. By our own rule, the glass's valence edge passes over one filled level for every 20 anions, which in oxides usually puts it 0.2 to 0.7 eV under the highest, and with nitrogen can put it further. Its conduction edge passes over up to as many empty levels that are spread over fewer than ten atoms.", "run_times": ["r²SCAN and HSE06 on the channel's crystal (4 atoms): 11 s on 16 vCPUs (Intel Xeon).", "melt, quench and vibrations of the glass with PET-MAD, 6 runs (113 atoms): 2,340 to 8,472 s each on 4 vCPUs (AMD EPYC).", "r²SCAN relaxation of the glass in the DFT code, 6 runs (113 atoms): 171 to 384 s each on 16 vCPUs (AMD EPYC, Intel Xeon).", "levels of the glass in the DFT code, once with HSE06 and twice with dielectric-dependent PBE0, 6 runs (113 atoms): 332 to 645 s each on 16 vCPUs (AMD EPYC, Intel Xeon).", "melt and quench of the insulator on the channel with PET-MAD, 10 runs (290 atoms): 685 to 2,175 s each on 16 vCPUs (AMD EPYC, Intel Xeon).", "r²SCAN relaxation of the stack in the DFT code, 10 runs (380 atoms): 711 to 2,630 s each on 16 vCPUs (Intel Xeon)."]}